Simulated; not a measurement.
{"formula": "CuI", "space_group": "P6_3mc", "property": "spontaneous polarisation and its reversal", "method": {"name": "r²SCAN+rVV10, by the Berry phase along a path from a relaxed non-polar structure, at 0 K", "program": "The DFT code, with our own scripts for that structure, the path, the branch and the barrier", "known_error": "In our tests on 22 ferroelectric phases, the polarisation at 0 K was typically 28% from the one measured at finite temperature and usually too high, by half or more in all five with barriers under 5 meV per atom. At worst it was 6.6 times the measured one in SrBi₂Ta₂O₉ and 3.5 times in Sn₂P₂S₆, or 1.9 and 2.3 times other published values, which we took up only after seeing those misses. No measurement tests the barrier or the field."}, "notes": ["The polarisation is the change from the reference, a non-polar structure halfway to the reversed crystal, on the one branch that the Berry phase follows over 6 points of a path from there to the crystal, which are interpolated and not relaxed. It is the charge that this route carries, and one that moves other atoms, or turns whole molecules, can give another size or the opposite sign.", "The reference was relaxed with its symmetry held, and is given with its own axes, origin and order of sites.", "The shifts of the crystal's sites run from the reference to the crystal, and are measured from the mean of the I atoms.", "The reference is the top of the path. Another route could be easier.", "The ideal field comes from the path's steepest slope of the energy against the polarisation, with the whole crystal turning over at once. Real crystals switch at far lower fields, by moving the walls between domains, if they don't break down first.", "The search went on to far references, which take a large shear, or a shift of over 1.2 Å for some atom or 0.56 Å as a root mean square.", "References were sought only in the crystal's primitive cell. An antipolar order that needs a larger cell wasn't tried, and could lie far lower, even below the crystal.", "The values leave out spin–orbit coupling.", "The remaining notes are on the crystal's structure and ground state.", "r²SCAN binds monovalent Cu in halides too weakly against divalent Cu and the metal, by 0.3 to 0.5 eV for each Cu atom in our tests against measurement. So it makes the real CuCl, CuBr and CuI unstable, and halides with less Cu too stable.", "r²SCAN+rVV10 puts Cu's and Ag's filled d levels too high, so such a compound's gap is typically 1 to 2 eV too narrow, and can close.", "With spin–orbit coupling a gap in r²SCAN+rVV10 is usually too narrow, so it needn't be nearer the real one than the gap without."], "caution": "The crystal's structure or ground state is in some doubt; see the notes after the results.", "structure": {"cell": {"a": 4.212, "c": 6.958}, "sites": [["Cu", "2b", "1/3", "2/3", 0], ["I", "2b", "1/3", "2/3", 0.3711]], "relaxed_in": "r²SCAN+rVV10", "starting_structure": "a calculated one from the Materials Project"}, "values": {"spontaneous_polarisation_μC_per_cm2": 26.7, "switching_barrier_upper_bound_meV_per_atom": 101, "polar_well_depth_upper_bound_meV_per_atom": 101, "ideal_switching_field_upper_bound_MV_per_cm": 33.9, "its_components_along_the_axes_μC_per_cm2": {"c": 26.6}, "quanta_between_branches_μC_per_cm2": {"c": 104}, "shifts_along_the_polarisation_Å": {"Cu": 0.9, "I": 0.0}, "reference_band_gap_eV": 1.47, "reference_energy_above_the_crystal_meV_per_atom": 101, "reference_structure": {"space_group": "P6_3/mmc", "cell": {"a": 4.37, "c": 6.864}, "sites": [["Cu", "2c", "1/3", "2/3", 0.25], ["I", "2d", "1/3", "2/3", 0.75]]}}, "ground_state": {"method": "r²SCAN+rVV10", "program": "dft", "energy_above_hull_meV_per_atom": 28, "magnetic_order": "none"}, "notes_on_the_results": {"notes": ["The path has a gap at every point that was calculated.", "A far one, in space group Fm-3m, lies 193 meV per atom above the crystal. It gives no polarisation, since it has no gap, or one under 0.15 eV, in r²SCAN+rVV10 (whose gaps are usually too narrow).", "The remaining notes are on the crystal's structure and ground state.", "Another structure of this formula, one from the Materials Project in space group P3m1, lies 14 meV per atom below the crystal."]}, "run_times": {"this_property": ["r²SCAN+rVV10 relaxation, 4 runs (4 atoms): from 11 s (144 k-points, 7 steps) to 18 s (392 k-points, 7 steps) on 4 vCPUs (AMD EPYC), summing to 61 s.", "r²SCAN+rVV10 relaxation (4 atoms, 2,304 k-points, 4 steps): 11 s on 16 vCPUs (AMD EPYC).", "r²SCAN+rVV10 single point with band energies, 2 runs (4 atoms, 108 k-points): 6 s (bands at 3 k-points) and 10 s (bands at 64 k-points) on 4 vCPUs (AMD EPYC).", "r²SCAN+rVV10 single point with Berry-phase polarisation, 6 runs (4 atoms, 320 k-points): 16 to 24 s each on 4 vCPUs (AMD EPYC), summing to 2.1 min.", "Together these used 16 vCPU-minutes."]}}